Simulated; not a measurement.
{"material": "amorphous SiO₂/largely crystalline HfO₂ with an oxide layer of 75% Ti and 25% Sn", "family": "dipole layers between amorphous silica and largely crystalline hafnia", "design": {"dopant": "Sn", "codopant": "Ti", "share": 75}, "added_cations_1e14_per_cm2": {"Sn": 1.81, "Ti": 5.44}, "method": "Learned potentials made this structure. NEP89 quenched the two films, and PET-MAD relaxed them, and then, with every mass set to 25 u, melted the middle of the stack at 5000 K, held it at 3200 K for 4.5 ps, cooled it to 1400 K in 9 ps and then to 100 K, and relaxed it. r²SCAN in our DFT code at 500 eV (PAW, Γ point, dipole correction) then relaxed it for up to 12 steps, towards 0.12 eV/Å. Atoms tagged 0 stayed where the potentials put them, and those tagged 2 moved as one body. The undoped stacks' and crystalline oxides' values were calculated beforehand in our DFT code, with the same PAW files. A threshold shift is the vacuum step of a blank, which is the same stack with a layer of HfO₂, less this stack's.", "check_against_measurements": {"summary": "This method missed its check against measured shifts twice. At first, against the stack with no layer, only three of La, Al, Y, Mg and Sc had the right sign, where four were asked. The blank was brought in after that, and Ti, Ta, Sr and three lanthanides were tried, the last with Y standing in for them in the melt. Differences between layers were then 0.32 V off (root mean square), where 0.25 was allowed and predicting no change gives 0.44. Against the blank, ten of the 11 shifts were too negative, and two of the three measured as positive weren't reproduced. The most negative shift was about twice the largest reported for it, and for the four new elements with negative measured shifts, differences were no better than predicting none. So the check supports a large change's direction, and not its size. Most measured doses are unknown, and two values are inferred from abstracts. The other elements, and the gap, thickness and energy, are unchecked.", "properties": {"threshold shift": {"bar": "missed, with differences between layers 0.32 V off, where 0.25 was allowed and predicting no change gives 0.44, and two of three measured positive shifts not reproduced", "least_change_taken_as_resolved": "0.75 V"}}}, "limits": "There is no silicon channel, gate metal or fixed charge, and the layer was put at the interface by hand. The potentials have no explicit long-range electrostatics. PET-MAD's energies favour large dipoles more than r²SCAN's do, so it probably exaggerates differences between layers. The slab's free faces can set its gap. The melt's height is fixed by an assumed volume for each oxide, which the added thickness mostly repeats.", "zero_of_the_shifts": "The blank only adds HfO₂ to HfO₂, which should shift nothing, yet its vacuum step lies 0.26 ± 0.05 V from that of the stack with no layer, for an unknown cause. So the zero of these shifts is unsure by about that much, and those from the blank were mostly more negative than the measured ones. This layer's mean shift is negative from the blank and positive from the stack with no layer, so the calculation doesn't show which way it moves a threshold.", "cells": 123, "threshold_shift_V": {"mean": -0.15, "standard_error": 0.065}, "added_thickness_angstrom": {"mean": 2.549, "standard_error": 0.024}, "slab_gap_r2SCAN_plus_HSE06_opening_eV": {"mean": 3.92, "standard_error": 0.079}, "energy_per_cation_from_crystalline_oxide_eV": {"mean": 0.38, "standard_error": 0.03}, "single_cells_shifts_V": [0.41, -0.95, -1.24, -1.05, 1.13, 0.64, 0.71, -0.89, 0.08, 0.12, -0.7, -0.76, -1.23, -0.22, 0.1, -1.0, -0.1, -0.89, 0.28, -0.78, -0.02, 0.46, 0.04, 0.9, -0.56, -0.98, 0.16, -0.01, -0.29, -1.5, 0.81, 0.18, -0.36, -0.46, 0.39, -0.17, -0.32, -0.07, 0.54, -0.39, -1.89, -0.82, 0.14, 0.34, -0.11, 0.41, -0.56, -0.13, 0.71, 1.02, -2.0, 0.24, -0.19, 0.34, 0.88, -0.31, 0.04, 0.64, -0.25, 0.05, -0.6, -0.68, 0.49, -0.97, -1.6, -0.09, -0.97, 1.0, 0.36, -0.24, -0.42, 0.05, -0.46, -0.97, -0.17, -1.71, -0.5, -0.47, -0.06, 0.3, 0.32, -1.7, -0.44, -0.33, 0.18, 1.3, 0.17, 0.65, -0.18, -1.66, 0.21, -0.34, 0.47, -0.03, -0.47, -1.0, -0.1, 1.14, 0.59, 1.11, -0.16, -0.15, 0.38, -0.34, -0.53, 1.23, -1.59, 0.08, 0.06, 0.89, 0.76, -1.03, -0.27, -1.15, -1.6, 0.27, 0.66, 0.32, -0.16, 0.17, -0.05, 0.57, 0.41], "report": "Means over 123 cells, each ± its standard error. Learned potentials melted, quenched and relaxed them, and r²SCAN relaxed their middles further.\nLeft out: 5 because the gap was under 0.2 eV.\nThreshold shift from the blank: −0.15 ± 0.07 V. Single cells scatter by 0.72 V, with quartiles of −0.55, −0.10 and +0.34 V.\nThat is a dipole of −0.05 ± 0.02 D for each added cation, counted positive where the hafnia's side is positive.\nFrom the stack with no layer, the shift would be +0.13 ± 0.06 V. The check against measurements didn't settle which zero is better. The two zeros give opposite signs here.\nFormal ionic charges on the same atoms, with no electronic screening, would give −1.03 ± 0.36 V from the blank.\nIn 4 of the cells, HSE06 at fixed atoms moves the shift by −0.08 ± 0.01 V. That isn't included.\nNo measured shift was compared for Sn.\nMeasured with Ti alone, in other stacks: about +0.25 V for 1 nm of its oxide (Maeng et al., Applied Physics Letters 96, 082905, 2010).\nSn: effective coordination number 4.7, with Sn–O bonds of 2.01 Å. Of its oxygens, 36% also bind Si and 50% Hf. Its depths have a standard deviation of 2.0 Å.\nTi: effective coordination number 4.3, with Ti–O bonds of 1.87 Å. Of its oxygens, 30% also bind Si and 58% Hf. Its depths have a standard deviation of 2.0 Å.\nAgainst the stack with no layer, Si–O–Si bridges change by −2.2 ± 0.2 a cell, and oxygens on just one Si by +4.7 ± 0.4. Against the blank, whose HfO₂ itself opens about two bridges, they change by −0.2 ± 0.2 and +0.5 ± 0.4.\nCells with an O–O bond: 2.\nThickness added to the stack with no layer: +2.55 ± 0.02 Å. The melt was held 2.47 Å taller, by an assumed 34.0 Å³ for each added cation with its oxygen, so this thickness mostly repeats an input.\nGap of the whole slab: 3.92 ± 0.08 eV, against 5.10 in the blank. It is r²SCAN's mean of 2.78 eV, plus the 1.14 eV that HSE06 adds in 4 of the cells.\nIn r²SCAN the highest filled state lies 94% on O, with 37% in the two unmelted outer layers. In r²SCAN the lowest empty state lies 56% on Ti, 29% on O, 11% on Sn, with 2% in the two unmelted outer layers. A state's shares are as our DFT code divides it among the atoms, and another division would give other shares.\nEnergy to take in a cation from SnO₂ (space group 136, relaxed in r²SCAN in VASP) and TiO₂ (space group 136, relaxed in r²SCAN in VASP): +0.38 ± 0.03 eV. It includes what the fast quench leaves in the glass.\nr²SCAN's root mean square force on the melted atoms was 0.22 eV/Å before it relaxed them. The largest force left in a cell has a median of 0.10 eV/Å, and is at most 2.09.", "run_times": ["melt and quench of 2 cells with the learned potential PET-MAD, 64 runs (168 atoms): 2,200 to 5,316 s each on 4 vCPUs (AMD EPYC, Intel Xeon).", "r²SCAN relaxation in our DFT code, 128 runs (168 atoms): 105 to 1,274 s each on 16 vCPUs (AMD EPYC, Intel Xeon).", "HSE06 single point in our DFT code, 4 runs (168 atoms): 670 to 1,073 s each on 16 vCPUs (AMD EPYC, Intel Xeon)."]}